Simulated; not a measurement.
{"formula": "Au3Ga2Bi2", "space_group": "C2/m", "property": "Mössbauer parameters", "of": {"nucleus": "197Au"}, "method": {"name": "r²SCAN", "program": "dft", "known_error": "Those of linear gold(I) were 11 to 38% too small, and those of square-planar gold(III) up to 1.9 mm/s off, most of all where the measured one is near zero."}, "notes": ["Spin–orbit coupling is left out, which can move the gradients at and beside Au and Bi. In our tests it moved some heavy elements' by next to nothing, and Bi's in Bi₂Se₃ by over half.", "The line was fitted to shifts from −1.47 to +2.45 mm/s, so one outside that range may be further off."], "structure": {"cell": {"a": 10.587, "b": 4.311, "c": 7.409, "beta": 90.14}, "sites": [["Au", "2a", 0, 0, 0], ["Au", "4i", 0.2124, 0, 0.7688], ["Ga", "4i", 0.3628, 0, 0.0571], ["Bi", "4i", 0.1452, 0, 0.3785]], "relaxed_in": "r²SCAN", "starting_structure": "a calculated one from the Alexandria database"}, "values": {"sites": {"Au1": {"isomer_shift_mm_per_s": null, "quadrupole_splitting_mm_per_s": 2.49, "Vzz_1e21_V_per_m2": 23.0, "asymmetry": 0.35, "Vzz_axis": "at 76° to its shortest bond (to Ga)"}, "Au2": {"isomer_shift_mm_per_s": null, "quadrupole_splitting_mm_per_s": 1.67, "Vzz_1e21_V_per_m2": 15.8, "asymmetry": 0.01, "Vzz_axis": "at 88° to its shortest bond (to Ga)"}}}, "ground_state": {"method": "r²SCAN", "program": "dft", "energy_above_hull_meV_per_atom": 59, "magnetic_order": "none"}, "notes_on_the_results": {"notes": ["The parameters are for atoms at rest. Velocities are for the γ ray of 77.3 keV. The splitting has the sign of eQVzz, for the ground level's tabulated quadrupole moment Q of +547 mb (Stone, IAEA, INDC(NDS)-0833, 2021). A site's number counts its element's sites in the structure's order.", "At Au1 the isomer shift comes out as +3.01 mm/s.", "At Au2 the isomer shift comes out as +3.32 mm/s.", "By Löwdin's projections in the DFT code, Au1's d orbitals hold 9.63 electrons, and dxy + dx²−y² − (dxz + dyz)/2 − dz² is −0.09, with z along the axis of Vzz; Au2's d orbitals hold 9.58 electrons, and dxy + dx²−y² − (dxz + dyz)/2 − dz² is −0.04, with z along the axis of Vzz. These counts move charge from anions to cations, so they compare only between sites with like neighbours, and to about 0.03 electron. A positive imbalance makes Vzz more positive, but uneven p orbitals, which aren't counted, often outweigh it.", "The isomer shift is against a source in Pt, from the density at the nucleus by a straight line that is fitted to the measured shifts of 12 sites. It misses those by nearly a fifth of their range, so the shift isn't given as a value."]}, "run_times": {"this_property": ["r²SCAN single point with electric field gradients (7 atoms, 2,304 k-points): 79 s on 16 vCPUs (Intel Xeon).", "r²SCAN single point with electric field gradients on a coarser k-mesh as a check (7 atoms, 1,080 k-points): 86 s on 4 vCPUs (Intel Xeon).", "r²SCAN single point (7 atoms, 540 k-points): 12 s on 16 vCPUs (AMD EPYC).", "Together these used 30 vCPU-minutes."]}}